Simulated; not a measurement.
{"formula": "PrOBr", "space_group": "P4/nmm", "property": "Seebeck coefficient against doping and temperature", "of": {"carriers": "holes"}, "method": {"name": "Boltzmann equation at a constant relaxation time, on HSE06's bands without spin–orbit coupling, as our own script fitted them to its levels and r²SCAN's", "program": "Our DFT code and BoltzTraP2 26.3.1", "known_error": "In our only tests with gaps over 1 eV in r²SCAN, on three oxides and TiCoSb, whose gaps reach 2.2 eV, it fell short of all 14 measured coefficients, typically by a third. Those tests were with spin–orbit coupling."}, "notes": ["BoltzTraP2 interpolated the bands from 311 k-points that symmetry leaves distinct, and misses further points near the edges by about 2 meV.", "Each mass is that of one parabolic band with as many holes and the same conductivity or Seebeck coefficient.", "The values without an axis are for grains of all orientations side by side.", "While one sign of carrier conducts, the coefficient depends on how the relaxation time changes with energy, and not on its length. The second set of values has scattering in proportion to the density of states, which in doped crystals missed measurements by more, nearly always falling short, and sometimes had the wrong sign.", "Doping only moves the Fermi level in the static crystal's bands, which is crude at 10²¹ per cm³. Phonon drag and polarons are left out, and whether the crystal can be so doped or so heated isn't calculated.", "The remaining notes are on the crystal's structure and ground state.", "Pr is calculated as trivalent, with its 4f electrons held in the core, so their moment and levels are left out. Its PAW file is pslibrary's, regenerated with an added f projector that was set by agreement with VASP.", "Pr's filled 4f level can really lie above the anions' bands, and narrow the gap greatly.", "The gap in r²SCAN is usually too narrow, unless a real 4f level lies inside it."], "caution": "Some of these results are doubtful; see the notes after them.", "values": {"net_doping_per_cm3": [1e+18, 1e+19, 1e+20, 1e+21], "seebeck_coefficient_microvolt_per_K": {"300 K": [728, 530, 332, 136], "600 K": [792, 594, 396, 200], "900 K": [833, 635, 436, 240]}, "seebeck_coefficient_with_scattering_by_density_of_states_microvolt_per_K": {"300 K": [709, 511, 315, 129], "600 K": [773, 575, 376, 179], "900 K": [805, 606, 408, 210]}, "seebeck_coefficient_by_axis_microvolt_per_K": {"a": {"300 K": [738, 539, 341, 147], "600 K": [800, 602, 403, 206], "900 K": [840, 641, 443, 246]}, "c": {"300 K": [718, 520, 321, 123], "600 K": [783, 585, 386, 192], "900 K": [824, 626, 427, 232]}}, "conductivity_over_relaxation_time_1e18_per_ohm_m_s": {"300 K": [0.018, 0.18, 1.8, 17], "600 K": [0.016, 0.16, 1.6, 16], "900 K": [0.015, 0.15, 1.5, 15]}, "conductivity_over_relaxation_time_by_axis_1e18_per_ohm_m_s": {"a": {"300 K": [0.014, 0.14, 1.4, 14], "600 K": [0.014, 0.14, 1.4, 14], "900 K": [0.013, 0.13, 1.3, 13]}, "c": {"300 K": [0.025, 0.25, 2.5, 23], "600 K": [0.021, 0.21, 2.1, 20], "900 K": [0.019, 0.19, 1.9, 18]}}, "fermi_level_below_the_valence_band_top_eV": {"300 K": [-0.16, -0.1, -0.04, 0.04], "600 K": [-0.36, -0.24, -0.12, 0.01], "900 K": [-0.59, -0.41, -0.23, -0.03]}, "conductivity_mass_in_electron_masses": {"300 K": [1.6, 1.6, 1.6, 1.6], "600 K": [1.7, 1.7, 1.7, 1.8], "900 K": [1.9, 1.9, 1.9, 1.9]}, "seebeck_mass_in_electron_masses": {"300 K": [6.2, 6.2, 6.1, 5.3], "600 K": [5.1, 5.1, 5.0, 4.8], "900 K": [4.6, 4.6, 4.6, 4.5]}, "highest_power_factor_over_relaxation_time_1e10_W_per_m_K2_s": {"300 K": 33, "600 K": 64, "900 K": 85}, "doping_at_that_power_factor_per_cm3": {"300 K": 7e+20, "600 K": 1e+21, "900 K": 1e+21}, "seebeck_coefficient_at_that_power_factor_microvolt_per_K": {"300 K": 171, "600 K": 200, "900 K": 240}, "gap_of_these_bands_eV": 5.7}, "structure": {"origin_choice": 2, "cell": {"a": 4.088, "c": 7.762}, "sites": [["Pr", "2c", 0.25, 0.25, 0.1546], ["O", "2a", 0.75, 0.25, 0], ["Br", "2c", 0.25, 0.25, 0.6455]], "relaxed_in": "r²SCAN", "starting_structure": "a measured one from the Crystallography Open Database"}, "ground_state": {"method": "r²SCAN", "program": "our DFT code", "energy_above_hull_meV_per_atom": 0, "magnetic_order_without_4f_moments": "none"}, "notes_on_the_results": {"notes": ["The bands are r²SCAN's, corrected by a fit to HSE06's own levels at 80 k-points. Near the edges the fit misses a point that is left out of it by about 9 meV, on average.", "The bands have a gap of 5.70 eV, against a gap of 4.99 eV in r²SCAN. The 4f electrons of Pr are held in the core. That leaves out their moments, which would scatter the carriers, and their levels, which may lie in the gap and trap them.", "Within 0.3 eV of their top, the valence bands have maxima at Γ (one valley, shared by 2 bands) and at Γ (one valley, 0.03 eV lower).", "These bands leave out spin–orbit coupling, which our DFT code can't give with the PAW files that we made to hold 4f in the core. It would change the coefficient wherever it splits or moves a band's edge, and may well split the holes', which several bands share. In VASP's r²SCAN, the bands have a gap of 4.83 eV with it, and a gap of 4.98 eV without.", "The highest power factor is sought among the dopings of 10¹⁷ to 10²¹ per cm³ that give the coefficient the carriers' own sign, and leave the Fermi level within 0.5 eV of the gap. At 600 and 900 K it is still rising at one of those limits.", "The remaining notes are on the crystal's structure and ground state.", "Its volume ends 5% larger than in the measured structure from which it began, which is beyond the usual error."]}, "run_times": {"this_property": ["Our DFT code, r²SCAN single point with band energies, 6 runs (6 atoms, 64 k-points): from 6 s (bands at 12 k-points) to 15 s (bands at 177 k-points) on 4 vCPUs (AMD EPYC), summing to 57 s.", "Gaussian-process model of a hybrid's correction to the bands, 4 runs: 2 to 3 s each on 4 vCPUs (Intel Xeon), summing to 9 s.", "Our DFT code, HSE06 single point with band energies, 3 runs (6 atoms, 75 k-points, light settings): from 1.8 min (bands at 20 k-points) to 2.5 min (bands at 28 k-points) on 16 vCPUs (AMD EPYC), summing to 6.1 min.", "BoltzTraP2, band interpolation and Boltzmann transport (6 atoms, 10 bands, 311 irreducible k-points): 6 s on 4 vCPUs (Intel Xeon).", "BoltzTraP2, band interpolation and search for valleys (6 atoms, 10 bands, 311 irreducible k-points): 3 s on 4 vCPUs (Intel Xeon).", "Together these used 1.7 vCPU-hours."]}}